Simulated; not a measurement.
{"formula": "W3MoTe2Se2S4", "space_group": "P3m1", "property": "electric field gradients and quadrupole couplings", "method": {"name": "r²SCAN+rVV10", "program": "dft", "known_error": "In our tests on 74 crystals, 83 quadrupole couplings of various elements lay typically 10% from the measured ones, and within 25% four times in five, though small ones can be far off."}, "notes": ["The gradients are for atoms at rest. Vzz is the tensor's principal value of largest size. A coupling is the size of eQVzz/h, for the isotope's tabulated quadrupole moment Q (Stone, IAEA, INDC(NDS)-0833, 2021). A site's number counts its element's sites in the structure's order.", "Spin–orbit coupling is left out, which can move the gradients at and beside W and Te. In our tests it moved some heavy elements' by next to nothing, and Bi's in Bi₂Se₃ by over half.", "We haven't compared a gradient at W1, W2 and W3 with measurement, so the known error doesn't cover it."], "caution": "The crystal's structure or ground state is in some doubt; see the notes after the results.", "values": {"sites": {"W1": {"Vzz_1e21_V_per_m2": -6.61, "asymmetry": 0.0}, "W2": {"Vzz_1e21_V_per_m2": -19.7, "asymmetry": 0.0}, "W3": {"Vzz_1e21_V_per_m2": -16.9, "asymmetry": 0.0}, "Mo": {"Vzz_1e21_V_per_m2": -9.16, "asymmetry": 0.0, "isotope": "95Mo", "quadrupole_coupling_size_MHz": 4.87, "highest_NQR_line_MHz": 1.46}, "Te1": {"Vzz_1e21_V_per_m2": -13.9, "asymmetry": 0.0}, "Te2": {"Vzz_1e21_V_per_m2": -13.8, "asymmetry": 0.0}, "Se1": {"Vzz_1e21_V_per_m2": -8.39, "asymmetry": 0.0}, "Se2": {"Vzz_1e21_V_per_m2": -7.9, "asymmetry": 0.0}, "S1": {"Vzz_1e21_V_per_m2": -5.81, "asymmetry": 0.0, "Vzz_axis": "along c", "isotope": "33S", "quadrupole_coupling_size_MHz": 9.75, "highest_NQR_line_MHz": 4.87}, "S2": {"Vzz_1e21_V_per_m2": -6.12, "asymmetry": 0.0, "Vzz_axis": "along c", "isotope": "33S", "quadrupole_coupling_size_MHz": 10.3, "highest_NQR_line_MHz": 5.13}, "S3": {"Vzz_1e21_V_per_m2": -5.81, "asymmetry": 0.0, "Vzz_axis": "along c", "isotope": "33S", "quadrupole_coupling_size_MHz": 9.75, "highest_NQR_line_MHz": 4.87}, "S4": {"Vzz_1e21_V_per_m2": -5.73, "asymmetry": 0.0, "Vzz_axis": "along c", "isotope": "33S", "quadrupole_coupling_size_MHz": 9.62, "highest_NQR_line_MHz": 4.81}}}, "structure": {"cell": {"a": 3.287, "c": 26.198}, "sites": [["W", "1a", 0, 0, 0], ["W", "1a", 0, 0, 0.4906], ["W", "1b", "1/3", "2/3", 0.7336], ["Mo", "1b", "1/3", "2/3", 0.2562], ["Te", "1b", "1/3", "2/3", 0.0728], ["Te", "1b", "1/3", "2/3", 0.9272], ["Se", "1a", 0, 0, 0.6699], ["Se", "1a", 0, 0, 0.7974], ["S", "1a", 0, 0, 0.1981], ["S", "1a", 0, 0, 0.3142], ["S", "1b", "1/3", "2/3", 0.4324], ["S", "1b", "1/3", "2/3", 0.5488]], "relaxed_in": "r²SCAN+rVV10", "starting_structure": "a calculated one from the Alexandria database"}, "ground_state": {"method": "r²SCAN+rVV10", "program": "dft", "energy_above_hull_meV_per_atom": 95, "magnetic_order": "none"}, "notes_on_the_results": {"notes": ["By Löwdin's projections, S1's p orbital along the axis of Vzz holds 1.56 electrons, and the two across it 1.40 each on average; S2's p orbital along the axis of Vzz holds 1.56 electrons, and the two across it 1.39 each on average; S3's p orbital along the axis of Vzz holds 1.56 electrons, and the two across it 1.40 each on average. These counts move charge from anions to cations, so they compare only between sites with like neighbours, and to about 0.03 electron. In our tests an imbalance of under 0.2 electron followed the gradient poorly.", "At W1, W2, W3, Mo, Te1, Te2, Se1 and Se2, a coarser mesh of k-points may change the gradient by up to a quarter, or by 0.04 × 10²¹ V/m² where it is small.", "The remaining notes are on the crystal's structure and ground state.", "Another structure of this formula, one from the Materials Project in space group P3m1 too but with its atoms arranged differently, lies 35 meV per atom below the crystal.", "The ground state's bands, in r²SCAN+rVV10, touch or overlap only slightly, and that functional can close a real gap.", "Spin–orbit coupling takes the ground state's density of states at the Fermi level from 0.06 to 0.08 per eV per atom."]}, "run_times": {"this_property": ["r²SCAN+rVV10 single point with electric field gradients, 2 runs (12 atoms): 8 s (450 k-points) and 29 s (900 k-points) on 16 vCPUs.", "r²SCAN+rVV10 single point (12 atoms, 450 k-points): 18 s on 16 vCPUs (Intel Xeon).", "Together these used 15 vCPU-minutes."]}}